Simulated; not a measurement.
{"formula": "YScRuPt", "space_group": "F-43m", "property": "Bader charges", "method": {"name": "r²SCAN, with Bader's analysis of the density", "program": "our DFT code", "known_error": "In our tests on over 100 crystals, our DFT code's and VASP's mean charges of an element differed by 0.01 e in the median, and by about 0.3 e at most, in perchlorates, where our DFT code's match a calculation with all the electrons."}, "notes": ["A Bader charge is not an oxidation state: in a salt it's usually smaller, and in an alloy it also counts how the atoms share the space.", "Our own script averages the atoms' charges, and gives any maximum of the density on a bond between two like atoms of a non-metal or metalloid to those atoms.", "Electrons between the atoms, as in an electride, count as an atom's unless the density has a maximum there.", "The values leave out spin–orbit coupling."], "structure": {"cell": {"a": 6.669}, "sites": [["Y", "4a", 0, 0, 0], ["Sc", "4b", 0.5, 0.5, 0.5], ["Ru", "4c", 0.25, 0.25, 0.25], ["Pt", "4d", 0.75, 0.75, 0.75]], "relaxed_in": "r²SCAN", "starting_structure": "a calculated one from the Alexandria database"}, "values": {"mean_charges_e": {"Y": 1.63, "Sc": 1.59, "Ru": -1.34, "Pt": -1.89}, "mean_basin_volumes_Å3": {"Y": 13.4, "Sc": 10.6, "Ru": 23.7, "Pt": 26.5}}, "ground_state": {"method": "r²SCAN", "program": "our DFT code", "energy_above_hull_meV_per_atom": 97, "magnetic_order": "none"}, "run_times": {"this_property": ["Our DFT code, r²SCAN single point with Bader charges (4 atoms, 14×14×14 k-mesh): 11 s on 4 vCPUs (Intel Xeon)."]}}